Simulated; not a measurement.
{"fragment": "MoO2I", "formula": "MoO2I", "face": "Mo₃Si(110)", "about": "Part of a network of reactions for the thermal atomic layer deposition of Mo3Si on itself. The slab was cut from the crystal at rev-vdW-DF2's lattice (a = 4.891 Å), and is 6.7 Å thick, with its lowest 44% of atoms held and Si outermost. In rev-vdW-DF2 it had the lowest surface energy of 15 endings of 5 low-index faces that aren't polar, each in its smallest cell, at chemical potentials midway between those of the film's equilibria with its two neighbouring solids. In rev-vdW-DF2's tests of this slab with Cl, CO and an adatom, a finer k-mesh than the energies' moved an energy of adsorption by up to 0.008 eV (0.5%), a wider cell (where the site was the same) by 0.005 eV (0.3%), and more held layers by 0.05 eV (3.1%), where the percentages are of those energies' mean size.", "method": "Plane-wave PAW DFT. rev-vdW-DF2 made the structures and vibrations, from starts that learned potentials proposed, and r²SCAN+rVV10, optB88-vdW and RPBE are single points on those structures. optB88-vdW is close kin to rev-vdW-DF2, so their agreement shows little, and RPBE has no dispersion, so it binds large fragments too weakly. A star marks what is adsorbed. Each fragment is alone in its cell on a clean face, where a film that grows is crowded and rough. Energies are electronic, with no zero-point energy unless they say so. The slab is Mo48Si24, with its lowest 32 atoms held, in a cell of 1.35 nm² by 22.5 Å, with a dipole correction. Its k-mesh is 2×2 shifted for structures and 3×3 shifted for energies, which are extrapolated from a Gaussian smearing of 0.2 eV. Each energy had a search for lower electronic states. rev-vdW-DF2's also tested for a magnet, and the other methods have spin only where it found one. Free molecules and solids were relaxed in rev-vdW-DF2 too, in cells and meshes of their own, and each method has one cutoff for them and the slab. Atoms count as bonded within 1.22 times the sum of their covalent radii plus 0.1 Å, and hollows of different stacking aren't told apart. Wavenumbers are with the slab held still, so by the reduced mass the stretch of a bond to one of its atoms is too low, by up to about half where that atom is much the lighter.", "search": "The learned potential PET-MAD relaxed 112 starts, which were made by docking it at random sites. It then tried 64 changes to the lowest. Another learned potential relaxed 144 more starts. DFT relaxed 5 of the proposed structures.", "known_errors": ["Against 9 binding energies of H, O and small molecules on Ru, Rh and Ir, derived from measurements, the mean absolute error was 0.33 eV (29% of the mean size) in rev-vdW-DF2, 0.49 (43%) in r²SCAN+rVV10, 0.33 (29%) in optB88-vdW and 0.29 (25%) in RPBE. In rev-vdW-DF2, all of them were too strong. RPBE's error is mostly that of NH₃ and two alkanes, which it binds too weakly or not at all. In rev-vdW-DF2, 7 differences between them of over 0.2 eV (0.61 on average) were 25% off, and 100% had the right sign. So rev-vdW-DF2 missed our pass mark (0.2 eV and 25%, with differences under 50% off and 85% right in sign). Trends between faces are barely tested. No measured case had a halogen, a precursor or a large ligand, or was on Mo or a compound.", "In all 26 whole reactions that were checked against tabulated enthalpies (of metal halides, carbonyls and RuO₄), all four methods put the way from the gaseous precursor to the film too far uphill, by a mean 1.6 to 1.9 eV a molecule (47% to 57% of the mean size). Their spread doesn't show this error, and how it's shared among the steps is unknown.", "A random 75 early fragments were searched again, about three times as hard and from another seed. In rev-vdW-DF2 that found a state over 0.1 eV lower (3% of a mean formation energy) in 6 of them, by at most 0.8 eV. The larger ones among them had had about 50 to 65 starts on PET-MAD, where later ones have 112."], "first_starts_that_became_something_else_on_PET-MAD": {"MoO2* + I*": 4, "MoOI* + O*": 2}, "adsorption_energy_eV": {"reaction": "MoO2I(g) → MoO2I*", "unpaired_electrons_in_the_gas": 1, "rev-vdW-DF2": -4.73, "r²SCAN+rVV10": -4.92, "optB88-vdW": -4.65, "RPBE": -3.11, "range": "1.81 eV, 42% of their mean size (0.27 eV without RPBE)", "signs": "agree"}, "formation_energy_eV": {"reaction": "Mo(solid) + HI(g) + 2 H2O(g) → MoO2I* + 2.5 H2(g)", "rev-vdW-DF2": -2.98, "r²SCAN+rVV10": -3.02, "optB88-vdW": -3.21, "RPBE": -1.85, "range": "1.36 eV, 49% of their mean size (0.23 eV without RPBE)", "signs": "agree"}, "desorption": {"about": "Whole, by detailed balance with an ideal gas, assuming that every collision sticks with no barrier, on 15 sites a nm². It may react sooner. The adsorbate's atoms vibrate harmonically on a rigid slab, with imaginary modes and those under 50 cm⁻¹ raised to that, which understates the entropy of what is loosely bound.", "°C": [200, 300, 400], "rev-vdW-DF2_zero_point_change_on_adsorbing_eV": 0.04, "free_energy_of_adsorption_at_10_Pa_eV": {"rev-vdW-DF2": [-3.19, -2.88, -2.57], "r²SCAN+rVV10": [-3.38, -3.07, -2.76], "optB88-vdW": [-3.11, -2.8, -2.5], "RPBE": [-1.57, -1.26, -0.95]}, "log10_rate_constant_per_s": {"rev-vdW-DF2": [-30.3, -21.7, -15.6], "r²SCAN+rVV10": [-32.3, -23.3, -17.1], "optB88-vdW": [-29.4, -21.0, -15.1], "RPBE": [-13.0, -7.4, -3.5], "range": [19.3, 15.9, 13.6], "range_without_RPBE": [2.9, 2.3, 2.0]}}, "in_rev-vdW-DF2": {"bonded": "Mo to 3 Mo and 2 Si; I to 1 Mo and 1 Si; O to 1 Si; O to 1 Mo and 1 Si", "bonds_to_the_slab_Å": {"Mo1–Si(s)": [2.46, 2.71], "Mo1–Mo(s)": [2.67, 2.82, 3.01], "I2–Si(s)": [3.02], "I2–Mo(s)": [3.1], "O3–Si(s)": [1.75], "O4–Si(s)": [1.72], "O4–Mo(s)": [2.22]}, "own_bonds_Å": {"Mo1–I2": 2.93, "Mo1–O3": 1.88, "Mo1–O4": 2.03}, "bader_charge_e": -1.9, "bader_charges_e": {"Mo1": 1.04, "I2": -0.36, "O3": -1.25, "O4": -1.34}, "work_function_eV": {"clean": 4.7, "with_it": 4.93}, "d_band_centre_of_the_bonded_atoms_when_clean_eV": -0.34, "largest_move_of_a_slab_atom_Å": 0.2, "wavenumbers_cm-1": "48 58 93 144 175 192 235 295 436 451 551 638", "poses_and_their_eV_above_it_on_the_structures_mesh": [["Mo to 3 Mo and 2 Si; I to 1 Mo and 1 Si; O to 1 Si; O to 1 Mo and 1 Si", 0.0], ["Mo to 3 Mo and 2 Si; I to 1 Mo and 1 Si; O to 1 Mo and 1 Si", 0.24], ["Mo to 3 Mo and 2 Si; I to 1 Mo and 1 Si; O to 1 Mo and 1 Si; O to 1 Si", 0.4], ["Mo to 3 Mo and 3 Si; I to 1 Mo; O to 1 Mo and 1 Si (×2)", 0.47], ["Mo to 2 Mo and 1 Si; I to 1 Mo; O to 1 Mo and 1 Si", 0.78]], "structure_Å": "Mo1 0.00 0.00 1.02; I2 -0.75 2.53 2.29; O3 1.09 -1.40 1.64; O4 -2.00 -0.34 1.17; Mo(s) -0.96 1.18 -1.58; Mo(s) 1.06 -0.27 -1.57; Mo(s) -1.44 -1.55 -0.61; Si(s) 1.14 1.93 0.02; Si(s) 1.03 -2.37 0.18; Mo(s) -0.57 3.85 -0.50; Si(s) -3.07 0.44 0.07"}, "run_times": ["a search for a fragment's poses with the learned potential PET-MAD (76 atoms): 329 s on 16 vCPUs (AMD EPYC).", "relaxations with a learned potential, and not DFT (76 atoms): 24 s on one shared H100.", "rev-vdW-DF2 relaxation of a slab, 6 runs (72 to 76 atoms): 31 to 375 s each on 16 vCPUs (AMD EPYC, Intel Xeon).", "rev-vdW-DF2 single point on a slab, with a search for lower electronic states, 3 runs (72 to 76 atoms): 19 to 259 s each on 16 vCPUs (AMD EPYC).", "r²SCAN+rVV10 single point on a slab, with a search for lower electronic states, 2 runs (72 to 76 atoms): 95 to 125 s each on 16 vCPUs (AMD EPYC).", "optB88-vdW single point on a slab, with a search for lower electronic states, 2 runs (72 to 76 atoms): 30 to 113 s each on 16 vCPUs (AMD EPYC, Intel Xeon).", "RPBE single point on a slab, with a search for lower electronic states, 2 runs (72 to 76 atoms): 39 to 89 s each on 16 vCPUs (AMD EPYC, Intel Xeon).", "rev-vdW-DF2 force constants of an adsorbate by finite differences in the DFT code (76 atoms): 426 s on 16 vCPUs (AMD EPYC)."]}